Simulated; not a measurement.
{"formula": "VGe", "space_group": "P2_13", "property": "relaxed structure and formation energy", "method": {"name": "r²SCAN", "program": "dft", "known_error": "On alloys and other crystals with few anions or none in our tests, it missed measured formation enthalpies by 0.05 eV per atom and volumes by 1.5% on average. Its competing phases and elements may have used one too. Put on one zero, their energies agreed within 0.13 meV per atom in nine of ten, but about one magnetic run in fifty ended in another state."}, "notes": ["A learned potential took the relaxation's first steps, and DFT finished it. No distortion of lower symmetry was looked for, except any that an order of spins or orbitals brings, so the crystal may be unstable against one.", "The hull is built from a list of measured and predicted phases of these elements, in the same method. Most of those were relaxed by a learned potential and then loosely by DFT, which in a few left the potential's cell as it was.", "In our tests the cohesive energies of 22 transition metals missed by 0.4 eV per atom on average, and a compound carries its elements' errors in proportion.", "The states at the Fermi level are averaged over about 0.1 eV.", "The formation energy is relative to bcc V and diamond Ge.", "Our list of phases has no other structure of this formula, so none was compared."], "values": {"formation_energy_eV_per_atom": -0.262, "energy_above_hull_meV_per_atom": 75, "cohesive_energy_eV_per_atom": 4.54, "band_gap_eV": 0.0, "states_at_fermi_level_per_eV_per_atom": 0.46, "unenhanced_sommerfeld_coefficient_mJ_per_K2_per_mol_of_atoms": 1.08, "density_g_per_cm3": 7.23, "volume_Å3_per_atom": 14.19, "magnetic_order": "none", "dimensions_of_bonding": 3, "is_polar": false, "nearest_neighbours_Å": {"V–Ge": 2.45}, "neighbours": {"V": "7 Ge (1 at 2.45, 3 at 2.55 and 3 at 2.70 Å) and 6 V at 2.97 Å", "Ge": "7 V (1 at 2.45, 3 at 2.55 and 3 at 2.70 Å)"}, "shortest_distances_of_other_pairs_Å": {"Ge–Ge": 2.99}, "lowest_mixture_of_other_formulas": [{"formula": "V5Ge3", "space_group": "I4/mcm", "share_of_atoms": 0.8, "formation_energy_eV_per_atom": -0.422, "structure_is_from": "the Materials Project"}, {"formula": "Ge", "share_of_atoms": 0.2}], "energy_above_that_mixture_meV_per_atom": 75}, "structure": {"cell": {"a": 4.842}, "sites": [["V", "4a", 0.1122, 0.1122, 0.1122], ["Ge", "4a", 0.4039, 0.4039, 0.4039]], "relaxed_in": "r²SCAN", "before_relaxation": {"source": "a calculated one from the Alexandria database", "space_group": "P2_13", "cell": {"a": 4.872}, "sites": [["V", "4a", 0.1117, 0.1117, 0.1117], ["Ge", "4a", 0.4039, 0.4039, 0.4039]]}}, "notes_on_the_results": {"notes": ["The relaxed crystal is itself among the listed phases, one built by analogy with a form of MnGe.", "No lower state came from starting with parallel or opposed spins."]}, "run_times": {"relaxation_and_ground_state": ["The learned potential PET-OMat, first guess at the structure, which DFT may not use (8 atoms): 9 s on 4 vCPUs (AMD EPYC).", "r²SCAN single point, 6 runs (8 atoms): from 6 s (432 k-points, light settings) to 15 s (432 k-points, spin-polarised, light settings) on 4 vCPUs (AMD EPYC), summing to 62 s.", "r²SCAN single point, 5 runs (spin-polarised, light settings): from 13 s (16 atoms, 6×6×6 k-mesh) to 21 s (16 atoms, 216 k-points) on 16 vCPUs, summing to 90 s.", "r²SCAN relaxation (8 atoms, 432 k-points, 5 steps): 14 s on 4 vCPUs (AMD EPYC).", "r²SCAN single point with band energies (8 atoms, 432 k-points, bands at 121 k-points): 19 s on 4 vCPUs (AMD EPYC).", "Together these used 31 vCPU-minutes."]}}